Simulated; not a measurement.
{"material": "amorphous Si₇₁Na₁₉Al₁₀ oxide", "nominal_atomic_percent": {"Al": 3.75, "Na": 7.13, "O": 62.48, "Si": 26.64}, "how_its_cells_were_made": "The learned potential PET-MAD-S 1.6 cooled 6 melts of about 100 atoms (starting temperature 4000 to 4500 K) at 88 to 99 K/ps, with its pressure corrected to DFT's, to 45% of their starting temperature, and then to 300 K in a few ps. VASP, in r²SCAN+rVV10 without spin, then relaxed each glass's atoms and volume at 0 K. Springs kept the hot anions from pairing. So fast a quench leaves more disorder than a real glass has, and the composition may really crystallise or unmix.", "cell": "Number 5 of 6. One cell's values scatter about the glass's.", "atoms_in_the_cell": {"Al": 4, "Na": 6, "O": 61, "Si": 26}, "structure": {"method": "A learned potential's quench, last relaxed in r²SCAN+rVV10 by our DFT code.", "cubic_cell_side_angstrom": 10.941, "positions_angstrom": {"Al": [[6.32, 5.17, 5.79], [3.82, 3.19, 9.89], [7.81, 9.96, 4.09], [8.65, 3.82, 8.88]], "Na": [[3.29, 5.63, 5.94], [6.06, 7.53, 3.88], [2.68, 1.51, 2.91], [8.67, 2.24, 5.62], [3.81, 2.23, 6.15], [6.59, 5.55, 10.63]], "O": [[9.92, 5.86, 6.33], [6.31, 1.07, 1.59], [6.03, 9.79, 3.85], [1.48, 3.39, 1.69], [1.84, 10.05, 5.81], [5.46, 5.55, 1.83], [2.11, 9.03, 1.46], [10.51, 1.93, 2.82], [8.86, 6.59, 1.34], [10.84, 10.28, 0.78], [10.88, 8.41, 9.47], [0.9, 10.63, 3.1], [7.55, 0.07, 7.89], [6.41, 3.31, 2.93], [10.71, 1.93, 0.2], [9.97, 4.18, 1.42], [2.98, 4.75, 9.83], [6.01, 8.85, 7.83], [8.05, 2.25, 9.34], [6.0, 2.03, 7.74], [1.11, 1.05, 7.43], [4.34, 10.79, 5.77], [1.89, 2.47, 4.79], [3.54, 10.13, 3.32], [6.0, 0.59, 9.99], [5.25, 5.28, 4.34], [3.14, 10.48, 8.06], [4.35, 10.42, 0.83], [3.78, 8.34, 6.5], [1.56, 0.45, 9.98], [9.3, 10.49, 3.32], [0.09, 6.13, 10.88], [4.41, 7.99, 2.07], [10.62, 9.79, 7.16], [2.81, 5.86, 1.7], [7.47, 1.07, 4.08], [4.91, 1.33, 3.78], [3.79, 3.74, 2.78], [10.34, 3.85, 4.76], [3.14, 2.17, 8.64], [8.7, 4.97, 10.22], [1.28, 4.52, 6.42], [5.38, 3.9, 9.44], [4.56, 6.7, 10.74], [7.36, 4.41, 7.79], [9.95, 10.85, 9.42], [9.68, 6.23, 3.75], [8.08, 8.28, 3.27], [8.57, 8.74, 8.31], [4.34, 6.6, 8.24], [7.81, 9.49, 5.81], [2.26, 7.29, 9.81], [4.17, 2.09, 0.3], [5.99, 6.83, 6.23], [5.11, 4.17, 6.67], [10.63, 0.71, 5.24], [1.67, 4.93, 3.88], [0.6, 6.14, 8.29], [7.86, 4.73, 5.08], [10.16, 3.83, 8.02], [10.7, 8.19, 2.4]], "Si": [[9.29, 7.42, 2.71], [3.26, 9.88, 6.57], [0.68, 6.99, 9.64], [3.48, 6.25, 9.59], [5.19, 0.85, 0.43], [10.51, 0.5, 3.61], [4.79, 10.7, 4.21], [9.99, 9.44, 8.6], [5.26, 4.42, 3.01], [10.93, 5.04, 7.31], [6.94, 1.22, 8.82], [0.56, 10.89, 6.38], [2.38, 4.5, 2.49], [3.62, 9.42, 1.86], [10.87, 2.84, 1.53], [5.09, 7.66, 7.25], [0.04, 0.43, 10.56], [5.93, 3.65, 7.96], [6.4, 1.68, 3.1], [1.05, 3.79, 4.95], [9.39, 5.21, 4.94], [9.65, 5.47, 0.48], [4.24, 6.54, 1.37], [2.26, 0.84, 8.58], [0.63, 9.48, 1.97], [7.47, 9.49, 7.36]]}}, "density": {"method": "The volume that VASP's r²SCAN+rVV10 gave after the learned potential's quench.", "known_error": "It was 4% from the measured density (root mean square) in 45 oxide glasses and dense films.", "g_per_cm3": 2.47}, "thermal_conductivity": {"method": "Calculated by the harmonic theory of Allen and Feldman, in r²SCAN+rVV10 without spin, by our plane-wave PAW DFT code. That relaxed the cell's atoms again at its volume, to 0.003 eV/Å, and found its force constants by perturbation theory, at 500 eV and Γ. They were interpolated to 4×4×4 wavevectors, with the long-ranged forces of the Born charges. A mode's diffusivity sums its couplings to the others by the heat flux, and we gave that sum's delta function a Gaussian's standard deviation of 1.5 meV, which is four spacings of the lower half of the modes. The modes have Bose–Einstein statistics, and the structure is frozen at every temperature. Anharmonicity, the long free paths of sound waves, any electrons' heat and a film's interfaces are left out.", "known_error": "It usually reads low, and it failed its check on films. For about 55 bulk oxide glasses at room temperature, it gave a median 0.8 of the measured value, and 0.65 to 1.1 for eight in ten. About a quarter of those were measured as diffusivities, which we multiplied by our own heat capacities. For 19 oxide and nitride films the median was 0.8 too, but that range was 0.5 to 1.6, and it predicted the changes between one laboratory's films no better than assuming none. In–Zn and In–Ga–Zn oxides read 0.45 to 0.75, and no oxide of Hf or Zr could be checked. Other temperatures are nearly unchecked, and the cold values can be much lower still, as Si₃N₄'s was at 100 K.", "at_300_k_w_per_m_k": 1.01, "along_x_y_and_z_at_300_k_w_per_m_k": [0.893, 1.02, 1.11], "by_temperature_w_per_m_k": {"100 K": 0.503, "150 K": 0.699, "200 K": 0.835, "250 K": 0.934, "300 K": 1.01, "400 K": 1.11, "500 K": 1.17, "600 K": 1.21}}, "dielectric_response": {"method": "Perturbation theory in r²SCAN+rVV10 by our DFT code, on a shifted 2×2×2 mesh, with the ions' part from the harmonic modes at Γ. One soft mode can dominate that part in a cell.", "known_error": "These weren't themselves checked against measurements. In 356 oxide cells both constants were a median 2% above those of a method in VASP, whose static constant erred by about 25% against measured oxides. That one was 1.6 to 1.8 times too high for five of nine films with much La or Zr, and only 0.4 to 0.6 of the four highest measured constants, those of Nb₂O₅, SrTa₂O₆, LaLuO₃ and a bismuth borate.", "electronic_dielectric_constant": 2.29, "static_dielectric_constant": 5.45, "mean_born_charges_e": {"Al": 2.74, "Na": 1.11, "O": -1.63, "Si": 3.15}}, "run_times": ["r²SCAN+rVV10 relaxation, perturbation theory with a field and Allen–Feldman sums in our DFT code (97 atoms): 367 s on 16 vCPUs (AMD EPYC)."]}